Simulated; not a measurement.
{"formula": "Ba8IrO2", "space_group": "C2/m", "property": "surface energy and work function", "of": {"face": "(0 0 1)", "termination": "O, with Ba at 0.52 Å beneath it as cut"}, "method": {"name": "r²SCAN+rVV10 on a slab", "program": "dft", "known_error": "In our r²SCAN tests on four faces of Fe and Ni, work functions were 0.25 to 1.0 eV too low, and Fe's mean surface energy matched measurement; other magnets' are untested."}, "notes": ["The slab was started in the crystal's magnetic order, and no other was tried at the face.", "The surface stress is rough: in our test on one face of a metal, it went from 0.8 to 1.9 N/m with the mesh and the thickness.", "Layers, chains or molecules can stay where the learned potential left them, with forces under the limit, so the outer atoms' moves are unsure.", "The cut breaks 2.7 Ba–O (2.55 Å) bonds per nm², for the two new faces together.", "The slab is bare and stoichiometric. A learned potential (PET-OMat) chose its cut and starting positions, from which r²SCAN+rVV10 relaxed it, with its middle held. A reconstruction may have been missed, and no other thickness was tried.", "The values leave out spin–orbit coupling.", "The remaining notes are on the crystal's structure and ground state.", "r²SCAN+rVV10 can give a metal moments that are too large, or that the real one lacks, and can choose the wrong order."], "caution": "The crystal's structure or ground state is in some doubt; see the notes after the results.", "values": {"surface_energy_J_per_m2": 0.36, "work_function_eV": 2.48, "tensile_surface_stress_averaged_over_directions_N_per_m": -0.1, "outer_atoms_move_out_from_slab_middle_A": {"O": -0.69}}, "structure": {"cell": {"a": 14.256, "b": 10.226, "c": 7.285, "beta": 90.82}, "sites": [["Ba", "4i", 0.1667, 0, 0.2915], ["Ba", "4i", 0.3608, 0, 0.7252], ["Ba", "8j", 0.1074, 0.1903, 0.7742], ["Ir", "2a", 0, 0, 0], ["O", "4i", 0.1978, 0, 0.6366]], "relaxed_in": "r²SCAN+rVV10", "starting_structure": "a calculated one from the Alexandria database", "slab": {"atoms": 22, "thickness_A": 14.6, "surface_cell": {"a": 8.77, "b": 8.77, "gamma": 108.7}}}, "ground_state": {"method": "r²SCAN+rVV10", "program": "dft", "energy_above_hull_meV_per_atom": 54, "magnetic_order": "ferromagnetic", "kind_of_order_is_decided_in_this_method": false}, "notes_on_the_results": {"notes": ["The remaining notes are on the crystal's structure and ground state.", "The magnetic order is undecided, since no order with opposed spins was tried."]}, "run_times": {"this_property": ["The learned potential PET-OMat, first guess at the structure, which DFT may not use (11 atoms): 8 s on 4 vCPUs (AMD EPYC).", "The learned potential PET-OMat, screening and relaxations of candidate slabs, 3 runs (at most 96 atoms): from 47 s (1 face) to 3.3 min (13 faces) on 16 vCPUs (AMD EPYC), summing to 5.0 min.", "r²SCAN+rVV10 relaxation in a fixed cell (22 atoms, 25 k-points, spin-polarised, cell with vacuum, 6 steps): 11 s on one H100 GPU.", "r²SCAN+rVV10 relaxation in a fixed cell (33 atoms, 15 k-points, spin-polarised, cell with vacuum, 6 steps): 8.4 min on 16 vCPUs (AMD EPYC).", "r²SCAN+rVV10 single point, 2 runs (spin-polarised): 9 s (11 atoms, 448 k-points) and 11 s (22 atoms, 56 k-points, cell with vacuum) on one H100 GPU.", "r²SCAN+rVV10 single point, 2 runs (spin-polarised): 3.5 min (11 atoms, 416 k-points) and 7.4 min (33 atoms, 32 k-points, cell with vacuum) on 16 vCPUs (AMD EPYC).", "r²SCAN+rVV10 relaxation in a fixed cell (22 atoms, 25 k-points, spin-polarised, cell with vacuum, 6 steps): 3.5 min on 16 vCPUs (AMD EPYC).", "r²SCAN+rVV10 single point, 2 runs (spin-polarised): 1.8 min (11 atoms, 441 k-points) and 3.2 min (22 atoms, 49 k-points, cell with vacuum) on 16 vCPUs (AMD EPYC).", "Together these used 8.8 vCPU-hours and 32 s of an H100.", "These runs were for 3 cuts of its faces together."]}}